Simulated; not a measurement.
{"formula": "Na2MnP2O7", "space_group": "P1", "property": "Bader charges", "method": {"name": "r²SCAN+U (U = 1.7 eV on Mn), with Bader's analysis of the density", "program": "our DFT code", "known_error": "In our tests on over 100 crystals, our DFT code's and VASP's mean charges of an element differed by 0.01 e in the median, and by about 0.3 e at most, in perchlorates, where our DFT code's match a calculation with all the electrons."}, "notes": ["Sites are numbered by element in the order of the structure's list, and are given only where an element's atoms differ by 0.05 e or more.", "A Bader charge is not an oxidation state: in a salt it's usually smaller, and in an alloy it also counts how the atoms share the space.", "Our own script averages the atoms' charges, and gives any maximum of the density on a bond between two like atoms of a non-metal or metalloid to those atoms.", "The remaining notes are on the crystal's structure and ground state.", "In our tests on oxides of divalent Mn or Ni, the gap in r²SCAN with a U was mostly too narrow, by up to 1.8 eV.", "r²SCAN+U can choose the wrong magnetic order, or give one to a crystal that really has none."], "caution": "The crystal's structure or ground state is in some doubt; see the notes after the results.", "structure": {"cell": {"a": 6.662, "b": 9.561, "c": 11.008, "alpha": 64.92, "beta": 86.01, "gamma": 73.06}, "sites": [["Na", "1a", 0, 0, 0], ["Na", "1a", -0.0437, 0.6092, 0.3264], ["Na", "1a", 0.2207, 0.3972, 0.6029], ["Na", "1a", 0.336, 0.6526, 0.833], ["Na", "1a", 0.4415, 0.987, 0.9078], ["Na", "1a", 0.5581, 0.6917, 0.482], ["Na", "1a", 0.6293, 0.3131, 0.4396], ["Na", "1a", 0.7457, 0.357, 0.0553], ["Mn", "1a", 0.242, 1.001, 0.2289], ["Mn", "1a", 0.3131, 0.3926, 0.1841], ["Mn", "1a", 0.8636, 0.6016, 0.7505], ["Mn", "1a", 0.9451, 0.996, 0.7039], ["P", "1a", 0.0168, 0.7961, 0.5051], ["P", "1a", 0.1692, 0.1989, 0.4287], ["P", "1a", 0.2983, 0.3055, 0.9202], ["P", "1a", 0.4659, 0.944, 0.6553], ["P", "1a", 0.5132, 0.6813, 0.1667], ["P", "1a", 0.6702, 0.3147, 0.7591], ["P", "1a", 0.7175, 0.0455, 0.2805], ["P", "1a", 0.8936, 0.6828, 0.0121], ["O", "1a", 0.0396, 0.7892, 0.6456], ["O", "1a", 0.031, 0.5759, 0.1403], ["O", "1a", 0.1531, 0.2019, 0.2895], ["O", "1a", 0.1616, 0.4286, 0.7945], ["O", "1a", 0.2063, 0.8123, 0.4226], ["O", "1a", 0.2158, 0.1644, 0.0062], ["O", "1a", 0.2346, 0.3465, 0.4142], ["O", "1a", 0.2874, 0.9444, 0.7507], ["O", "1a", 0.3201, 0.8257, 0.1395], ["O", "1a", 0.3639, 0.0425, 0.5043], ["O", "1a", 0.3645, 0.3859, -0.0032], ["O", "1a", 0.4829, 0.5636, 0.1159], ["O", "1a", 0.5104, 0.2219, 0.8634], ["O", "1a", 0.5639, 0.3996, 0.6193], ["O", "1a", 0.5688, 0.7747, 0.6653], ["O", "1a", 0.57, 0.9535, 0.2755], ["O", "1a", 0.6139, 0.0279, 0.675], ["O", "1a", 0.6113, 0.2164, 0.266], ["O", "1a", 0.6164, 0.6002, 0.3071], ["O", "1a", 0.6767, 0.7697, 0.0613], ["O", "1a", 0.6968, 0.4298, 0.8145], ["O", "1a", 0.826, 0.9551, 0.4318], ["O", "1a", 0.8422, 0.5877, 0.9444], ["O", "1a", 0.868, 0.1771, 0.7803], ["O", "1a", 0.895, 0.0427, 0.185], ["O", "1a", 0.9463, 0.6502, 0.5199], ["O", "1a", 0.9738, 0.8208, 0.9159], ["O", "1a", 0.979, 0.1798, 0.5096]], "relaxed_in": "r²SCAN+U (U = 1.7 eV on Mn)", "starting_structure": "a calculated one from the Materials Project"}, "values": {"mean_charges_e": {"Na": 0.9, "Mn": 1.61, "P": 3.86, "O": -1.59}, "charges_of_unlike_sites_e": {"O1": -1.58, "O2": -1.58, "O3": -1.57, "O4": -1.59, "O5": -1.58, "O6": -1.59, "O7": -1.6, "O8": -1.59, "O9": -1.58, "O10": -1.62, "O11": -1.58, "O12": -1.58, "O13": -1.62, "O14": -1.59, "O15": -1.58, "O16": -1.58, "O17": -1.59, "O18": -1.58, "O19": -1.59, "O20": -1.62, "O21": -1.58, "O22": -1.62, "O23": -1.58, "O24": -1.58, "O25": -1.59, "O26": -1.6, "O27": -1.59, "O28": -1.58}, "mean_basin_volumes_Å3": {"Na": 9.2, "Mn": 10.2, "P": 2.9, "O": 16.7}}, "ground_state": {"method": "r²SCAN+U", "program": "our DFT code", "energy_above_hull_meV_per_atom": 2, "magnetic_order": "ferrimagnetic"}, "notes_on_the_results": {"notes": ["The remaining notes are on the crystal's structure and ground state.", "The crystal's relaxation moved far from the starting structure.", "Its opposed Mn moments are equal, as in an antiferromagnet, and it counts as ferrimagnetic only because no symmetry relates their sites."]}, "run_times": {"this_property": ["Our DFT code, r²SCAN+U single point with Bader charges (48 atoms, 96 k-points, spin-polarised): 7.0 min on 16 vCPUs (Intel Xeon)."]}}